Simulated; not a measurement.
{"formula": "K2Ce2VS6", "space_group": "C2/m", "property": "refractive index and optical absorption", "method": {"name": "r²SCAN+rVV10 by independent particles, moved to HSE06's gap, without excitons, local fields, phonons or spin–orbit coupling", "program": "dft", "known_error": "We have no test on magnets, and in our tests on 54 other crystals with direct gaps over 1.2 eV, it missed the refractive index measured below the gap by 3% on average."}, "notes": ["In a magnet one shift for all transitions is crude, and those within an ion's own shell, which colour many such crystals, are missing. r²SCAN+rVV10 misplaces the f levels of Ce, so the transitions from or to them are unreliable.", "Spin–orbit coupling, which is left out, splits a partly filled f shell, and may change the gap and this spectrum markedly.", "HSE06 can open a false gap in a magnetic chalcogenide, pnictide or intermetallic compound of V, Cr, Fe, Co or Ni that is really a metal, or make a real gap far too wide: in one of our tests three times the measured one.", "The onsets share the error of HSE06's gap. In our tests on 44 magnetic insulators of 3d metals, HSE06 missed the measured gap, mostly an edge of absorption, by 0.7 eV on average, and was usually too wide.", "The remaining notes are on the crystal's structure and ground state.", "r²SCAN leaves the 4f electron of trivalent Ce at the Fermi level, which can make an insulator a metal. A partly filled 4f shell has several states in r²SCAN, and a calculation can end in one that is up to 0.1 eV per atom above the lowest.", "Beside the open 4f shell of trivalent Ce, Eu or Yb, the gap in r²SCAN+rVV10 usually opens at the 4f levels, and was 4 to 8 times too narrow in our tests on five oxides.", "r²SCAN+rVV10 can choose the wrong magnetic order, or give one to a crystal that really has none."], "caution": "The crystal's structure or ground state is in some doubt; see the notes after the results.", "values": {"refractive_index_at_long_wavelengths": 3.42, "electronic_permittivity": 12.3, "refractive_index_at_589_nm": 2.91, "refractive_index_at_589_nm_by_polarisation": {"perpendicular to the ab plane": 2.47, "along b": 3.06, "along a": 3.19}, "birefringence_at_long_wavelengths": 1.691, "birefringence_at_589_nm": 0.722, "abbe_number": null, "onset_of_direct_absorption_at_1_per_μm_eV": 0.3, "onset_above_band_gap_eV": 0.05, "onset_of_direct_absorption_at_10_per_μm_eV": 0.73, "direct_absorption_at_589_nm_per_μm": 9.1, "efficiency_of_an_ideal_solar_cell_0.5_μm_thick_by_direct_absorption_percent": 2.0}, "structure": {"cell": {"a": 6.79, "b": 11.581, "c": 7.767, "beta": 107.14}, "sites": [["K", "4g", 0, 0.1703, 0], ["Ce", "4h", 0, 0.3336, 0.5], ["V", "2c", 0, 0, 0.5], ["S", "4i", 0.2413, 0, 0.3059], ["S", "8j", 0.2229, 0.1563, 0.696]], "relaxed_in": "r²SCAN+rVV10", "starting_structure": "a calculated one from the Alexandria database"}, "ground_state": {"method": "r²SCAN+rVV10", "program": "dft", "energy_above_hull_meV_per_atom": 95, "magnetic_order": "ferromagnetic", "kind_of_order_is_decided_in_this_method": false}, "notes_on_the_results": {"notes": ["Every transition is moved down by 0.09 eV, which makes the least direct gap 0.27 eV, as in HSE06. That is also its band gap, to within 0.02 eV.", "The transition across r²SCAN+rVV10's least direct gap, at Γ, is forbidden or nearly so: its Kane energy 2|p|²/m is under 0.01 eV. No transition at that point up to 3.0 eV higher has a mean Kane energy of 1 eV.", "Some polarisation reaches 1 per μm at 0.29 eV, and at 0.89 eV all of them do, a spread of 0.61 eV. The first polarisation lies along b and the last perpendicular to the ab plane, 90° apart.", "Up to 7 eV, the mean ε₂, smoothed by 0.1 eV, has peaks of 9.8 at 0.4 eV, 4.3 at 2.6 eV, 5.2 at 3.9 eV and 4.4 at 5.9 eV.", "Light of 589 nm lies above the direct gap, so the index there is the real part of a complex one, which we haven't tested and which can change fast with the wavelength. The mean index doesn't rise from 656 nm to 486, where it is 2.80 and 2.71, so it has no Abbe number.", "The mean indices, the absorption, its onsets and the efficiency are from n and k averaged over the three principal polarisations, whose permittivities are the eigenvalues of the complex tensor. The electronic permittivity is the mean of those eigenvalues in the static limit, and so needn't be the mean index squared. At 589 nm the three polarisations have indices of 2.47, 3.06 and 3.19, and coefficients 4πk/λ of 3.2, 12 and 12 per μm. The onsets that are given for single polarisations are for linear ones, which needn't be these. Where the polarisations differ much, a real film or powder can be far from their mean, depending on its grains' size and orientation.", "Sunlight (AM1.5G) offers 69.0 mA/cm² above the band gap of 0.26 eV, of which a film 500 nm thick on a mirror, with no reflection at its front, absorbs 47.4. With only the radiative loss of a perfect absorber with that gap, a film's efficiency would be 2.0%.", "The remaining notes are on the crystal's structure and ground state.", "The magnetic order is undecided, since the lowest states are too close to rank with confidence."]}, "run_times": {"this_property": ["HSE06 single point with band energies, 2 runs (11 atoms, 3×3×3 k-mesh, bands at 7 k-points, spin-polarised): 3.8 to 6.7 min each on 16 vCPUs (Intel Xeon).", "PBEsol+U single point, 6 runs (11 atoms, 12 k-points, spin-polarised): 11 s to 3.4 min each on 4 vCPUs, summing to 7.2 min.", "PBEsol+U search for the lowest filling of the orbitals (11 atoms, 12 k-points, spin-polarised, light settings): 4.8 min on 4 vCPUs (Intel Xeon).", "r²SCAN+rVV10 single point with independent-particle optics, 2 runs (11 atoms, 192 k-points, spin-polarised): 1.8 min (1 k-point for the optics, 44 empty bands) and 10 min (82 empty bands, k·p interpolation between the k-points) on 16 vCPUs (Intel Xeon).", "Together these used 6.7 vCPU-hours."]}}